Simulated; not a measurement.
{"formula": "Zr3Ti3NiSb2", "space_group": "P-62m", "property": "orbital make-up of the electronic states", "method": {"name": "r²SCAN, with Löwdin's projections of the states", "program": "our DFT code", "known_error": "In our tests on 61 crystals, our DFT code and VASP agreed within 0.05 eV on a centre and 1 point on a share nine times in ten, but another choice of orbitals often changes a share by 10 to 60% of itself, and typically moves a centre by 0.1 eV, or by 0.3 for an early metal's d and 0.7 for a metal's p."}, "notes": ["Our DFT code projects the states on free atoms' orbitals, made orthogonal by Löwdin's method, and our own script averages over energy, so counts and shares are approximate.", "A shell's centre is the mean energy of the middle 80% of its filled states, over all its element's atoms, and its marks are the means around their 10% and 90% points. Its count includes its share of the bonds, so a formally empty shell has one too.", "Energies are from the Fermi level, and states are counted down to −12 eV, or −17 for Zr 4d, Ti 3d, Sb 5s and Sb 5p. A shell may have gaps between its marks, so its centre is a mean and needn't be a level. Weight in a distant band can pull a mark far out, and the centre too.", "Densities of states are of both spins, and are converged to about 5%, except beside narrow peaks and in dips. Those at the Fermi level are averaged over about 0.1 eV, so beside a steep edge they take in its tail.", "The rest of the states lies in shells that aren't named, such as most elements' outer s, or in no orbital, as between the atoms. Most metals' empty p shells aren't projected on, so their neighbours' counts and shares take in part of that weight.", "These states are calculated without spin–orbit coupling, which would split Sb 5p."], "caution": "The crystal's structure or ground state is in some doubt; see the notes after the results.", "values": {"filled_shells": {"Zr 4d": {"electrons_per_atom": 3.3, "centre_eV": -1.89, "lower_mark_eV": -5.2, "upper_mark_eV": -0.4}, "Ti 3d": {"electrons_per_atom": 2.9, "centre_eV": -1.38, "lower_mark_eV": -3.5, "upper_mark_eV": -0.3}, "Ni 3d": {"electrons_per_atom": 8.7, "centre_eV": -2.56, "lower_mark_eV": -2.9, "upper_mark_eV": -1.2}, "Sb 5s": {"electrons_per_atom": 1.5, "centre_eV": -10.37, "lower_mark_eV": -11.1, "upper_mark_eV": -8.3}, "Sb 5p": {"electrons_per_atom": 3.7, "centre_eV": -3.72, "lower_mark_eV": -5.2, "upper_mark_eV": -1.8}}, "states_at_the_fermi_level_per_eV_per_atom": 0.56, "mean_states_per_eV_per_atom_in_ranges_from_the_fermi_level": {"−1.5 to 0 eV": 1.01, "−0.3 to 0 eV": 0.64, "0 to 0.3 eV": 0.76, "0 to 1.5 eV": 0.87}, "shares_at_the_fermi_level_percent": {"Ti 3d": 43, "Zr 4d": 40, "Ni 3d": 7, "Sb 5p": 2, "the rest": 7}, "states_at_the_fermi_level_per_eV_per_atom_of_its_element": {"Zr 4d": 0.67, "Ti 3d": 0.72, "Ni 3d": 0.38, "Sb 5s": 0.005, "Sb 5p": 0.044}}, "structure": {"cell": {"a": 7.388, "c": 3.713}, "sites": [["Zr", "3f", 0.3906, 0, 0], ["Ti", "3g", 0.771, 0, 0.5], ["Ni", "1a", 0, 0, 0], ["Sb", "2d", "1/3", "2/3", 0.5]], "relaxed_in": "r²SCAN", "starting_structure": "a calculated one from the Open Quantum Materials Database"}, "ground_state": {"method": "r²SCAN", "program": "our DFT code", "energy_above_hull_meV_per_atom": 0, "magnetic_order": "antiferromagnetic"}, "notes_on_the_results": {"notes": ["Within 1.5 eV of the Fermi level the density of states, per eV and atom and averaged over about 0.1 eV, is highest (1.52) at −0.65 eV. It stays above half of that from −0.88 to −0.23 eV. Within 1.5 eV of the Fermi level it is lowest (0.52) at −0.05 eV.", "The remaining notes are on the crystal's structure and ground state.", "Only some starts reach its moments, and DFT often gives such a metal moments that the real one lacks, so this one's may not be real.", "In its magnetic order, a distortion shifts atoms by up to 0.01 Å, which is averaged out in the structure that is given."]}, "run_times": {"this_property": ["Our DFT code, r²SCAN single point with density of states (18 atoms, 6×6×6 k-mesh, 11×11×11 k-mesh for the density of states, spin-polarised): 4.1 min on 16 vCPUs (AMD EPYC)."]}}